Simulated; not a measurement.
{"formula": "Ti2TaZn3", "space_group": "P4/mmm", "property": "magnetic ground state among collinear orders", "method": {"name": "r²SCAN", "program": "dft", "known_error": "On metals with no moment on V to Ni or in an f shell in our tests, it told rightly whether a magnet has a net moment or is an antiferromagnet in 4 of 7, gave moments to 7 of 18 that have no magnetic order, and made weak magnets' moments several times too large. Its competing phases and elements may have used any of our builds. Put on one zero, their energies agreed within 0.13 meV per atom in nine of ten, but about one magnetic run in fifty ended in another state."}, "notes": ["The moments are spins alone, and a site's is that within a sphere whose radius is about 0.4 of its atom's shortest bond.", "The values with spin–orbit coupling rest on a further run, with no atom moved and the spins started along c. All the others leave it out.", "r²SCAN can give a metal moments that are too large, or that the real one lacks, and can choose the wrong order."], "caution": "Some of these results are doubtful; see the notes after them.", "values": {"magnetic_order": "antiferromagnetic", "kind_of_order_is_decided_in_this_method": false, "net_moment_μB_per_formula_unit": 0.0, "site_moments_μB": {"Ti": [0.74, -0.74]}, "with_spin_orbit": {"sizes_of_spin_moments_μB": {"Ti": 0.78}}, "without_it_on_the_same_k_points": {"sizes_of_spin_moments_μB": {"Ti": 0.78}}, "list_of_orders": [{"order": "the ground state's order (spins opposed in none of the Ti–Ti pairs at 2.82 Å, all at 3.88 Å and none at 7.81 Å)", "energy_meV_per_magnetic_atom": -4.5}, {"order": "spins opposed in none of the Ti–Ti pairs at 2.82 Å, all at 3.88 Å and all at 7.81 Å", "energy_meV_per_magnetic_atom": -3.5}, {"order": "spins opposed in none of the Ti–Ti pairs at 2.82 Å, none at 3.88 Å and all at 7.81 Å", "energy_meV_per_magnetic_atom": -1.1}, {"order": "parallel spins", "energy_meV_per_magnetic_atom": 0}, {"order": "spins opposed in all of the Ti–Ti pairs at 2.82 Å, none at 3.88 Å and all at 7.81 Å (0.3 μB on Ti)", "energy_meV_per_magnetic_atom": 99}]}, "structure": {"cell": {"a": 2.824, "c": 11.648}, "sites": [["Ti", "2g", 0, 0, 0.3341], ["Ta", "1a", 0, 0, 0], ["Zn", "1d", 0.5, 0.5, 0.5], ["Zn", "2h", 0.5, 0.5, 0.1694]], "relaxed_in": "r²SCAN", "starting_structure": "a calculated one from the Alexandria database"}, "ground_state": {"method": "r²SCAN", "program": "dft", "energy_above_hull_meV_per_atom": 46}, "notes_on_the_results": {"notes": ["By their coarse meshes of k-points, the list's energies can be several meV off.", "The magnetic order is undecided, since the lowest states are too close to rank with confidence. One of them has a net moment of 1.7 μB per formula unit, and the values are for another. Spins are parallel out to 2.82 Å, and opposed in all of the Ti–Ti pairs at 3.86 Å and in none at 3.99 Å. The spins form (001) layers 3.9 to 7.8 Å apart, two up and two down.", "This is the lowest state found from 15 collinear starts. The list's distances and energies, per Ti, are from rougher runs with fewer k-points, on the structure relaxed from parallel spins. With the two compared states relaxed and with the full k-points, this state lies 2.7 meV per Ti below parallel spins. The list leaves out further states, from +10.5 up."]}}